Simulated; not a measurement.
{"formula": "PuF4", "space_group": "Fmmm", "property": "effective masses", "method": {"name": "r²SCAN+rVV10 without spin–orbit coupling or phonons, as the bare bands' conductivity masses, averaged over each edge's carriers at 300 K", "program": "The DFT code and BoltzTraP2 26.3.1"}, "notes": ["A carrier's mass is the harmonic mean over directions.", "The distance to the next band is the least at one k-point, among the states within 0.1 eV of the edge.", "The moments are held in their order, which a real crystal may have lost at 300 K. Another order, even of nearly the same energy, can halve or double a heavy mass.", "Values are capped at 50 mₑ. A heavier mass is only rough, and the interpolation's noise can make it far too light.", "In reality an actinide's 5f bands are much changed by spin–orbit coupling and by correlation, which are left out, so the figures for any edge that is made of them are only a rough guide.", "The remaining notes are on the crystal's structure and ground state.", "A partly filled 5f shell has several states in r²SCAN, and a calculation can end in one that is up to 0.1 eV per atom above the lowest, with another gap and another ranking of the magnetic orders. An order of the 5f electrons can distort a crystal far more here than it really does: in our tests it strained a cubic one by 3.5%.", "r²SCAN puts the filled 5f levels of plutonium too high and the empty ones too low, so the real gap may be much wider than r²SCAN's, as it was by 1.5 to 2 eV in our tests of three dioxides.", "r²SCAN+rVV10 can choose the wrong magnetic order, or give one to a crystal that really has none."], "caution": "Some of these results are doubtful; see the notes after them.", "structure": {"cell": {"a": 4.742, "b": 6.972, "c": 7.576}, "sites": [["Pu", "4a", 0, 0, 0], ["F", "8d", 0.25, 0, 0.25], ["F", "8h", 0, 0.3114, 0]], "relaxed_in": "r²SCAN+rVV10", "starting_structure": "a calculated one from the Open Quantum Materials Database"}, "values": {"electron_mass_mₑ": 10, "electron_masses_by_direction_mₑ": {"along a": 6.4, "along b": 7.4, "along c": "over 50"}, "electron_density_of_states_mass_mₑ": 15, "effective_density_of_conduction_states_at_300_K_per_cm3": 1.5e+21, "distance_to_the_next_conduction_band_of_its_spin_eV": 0.01, "hole_mass_mₑ": 7.9, "hole_masses_by_direction_mₑ": {"along b": 3.0, "along c": 39, "along a": "over 50"}, "hole_density_of_states_mass_mₑ": 12, "effective_density_of_valence_states_at_300_K_per_cm3": 9.8e+20, "distance_to_the_next_valence_band_of_its_spin_eV": 0.25}, "ground_state": {"method": "r²SCAN+rVV10", "program": "dft", "energy_above_hull_meV_per_atom": 73, "magnetic_order": "antiferromagnetic"}, "notes_on_the_results": {"notes": ["Electrons: 6.37 mₑ along a, 7.36 along b and 210 along c, with a harmonic mean of 10.1. Their density-of-states mass, with all bands and valleys, is 15.2 mₑ. At the edge's own wavevector, the next band of its spin lies 0.12 eV higher. Among the states within 0.1 eV of the edge, that vertical distance falls to about 0.01 eV.", "Holes: 2.98 mₑ along b, 39.4 along c and 53 along a, with a harmonic mean of 7.90. Their density-of-states mass, with all bands and valleys, is 11.5 mₑ. At the edge's own wavevector, the next band of its spin lies 0.37 eV lower. Among the states within 0.1 eV of the edge, that vertical distance falls to about 0.25 eV.", "The gap of these bands, 1.63 eV, is well under HSE06's, 3.91, so their edges may be other states than the real ones, or have other shapes.", "The magnetic cell is twice as large as the crystal's primitive cell. That folds the bands, so the next band can be the same one, brought from another wavevector.", "The remaining notes are on the crystal's structure and ground state.", "The crystal's relaxation began in space group I4/mmm with 5 atoms in the primitive cell, and didn't keep that symmetry.", "The crystal lies 73 meV per atom above another structure of this formula, one from the Materials Project in space group C2/c.", "The ground state's moments on plutonium are the spins alone, without the orbital moments that spin–orbit coupling brings. The real moments on plutonium, and their order, may be quite different, or they may vanish."], "on_the_method": {"known_error": "We have no test on magnets or on bands as narrow as its electrons' and holes', whose masses depend strongly on the functional, and whose real carriers often hop as small polarons."}}, "run_times": {"this_property": ["r²SCAN+rVV10 single point with band energies, 4 runs (10 atoms, 300 k-points, spin-polarised): from 15 s (bands at 80 k-points) to 34 s (bands at 320 k-points) on 16 vCPUs (AMD EPYC), summing to 1.8 min.", "BoltzTraP2, band interpolation and Boltzmann transport (10 atoms, 12 bands, 335 irreducible k-points): 10 s on 4 vCPUs (Intel Xeon).", "Together these used 29 vCPU-minutes."]}}